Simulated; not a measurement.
{"formula": "MnPd15Au4", "space_group": "P4/mmm", "property": "Mössbauer parameters", "of": {"nucleus": "197Au"}, "method": {"name": "r²SCAN", "program": "dft", "known_error": "Those of linear gold(I) were 11 to 38% too small, and those of square-planar gold(III) up to 1.9 mm/s off, most of all where the measured one is near zero. These runs use the DFT code's usual PAW data, as the ground state did."}, "notes": ["The hyperfine field rests on the calculated magnetic order, leaves out its orbital and dipolar parts, which can be as large, and isn't given as a value. It has hardly been tested at this nucleus, and may be several times off.", "Spin–orbit coupling is left out, which can move the gradients at and beside Au. In our tests it moved some heavy elements' by next to nothing, and Bi's in Bi₂Se₃ by over half.", "The gradients are those of the magnetic state, whose order, uneven filling of the orbitals or slight distortion can give a site a gradient or an asymmetry that the structure's symmetry forbids.", "The remaining notes are on the crystal's structure and ground state.", "r²SCAN can give a metal moments that are too large, or that the real one lacks, and can choose the wrong order."], "caution": "Some of these results are doubtful; see the notes after them.", "values": {"sites": {"Au1": {"isomer_shift_mm_per_s": null, "quadrupole_splitting_mm_per_s": 0.05, "contact_hyperfine_field_T": null}, "Au2": {"isomer_shift_mm_per_s": null, "quadrupole_splitting_mm_per_s": null, "contact_hyperfine_field_T": null}}}, "structure": {"cell": {"a": 3.944, "c": 19.822}, "sites": [["Mn", "1a", 0, 0, 0], ["Pd", "1c", 0.5, 0.5, 0], ["Pd", "2e", 0, 0.5, 0.5], ["Pd", "2h", 0.5, 0.5, 0.1969], ["Pd", "2h", 0.5, 0.5, 0.3997], ["Pd", "4i", 0, 0.5, 0.096], ["Pd", "4i", 0, 0.5, 0.2985], ["Au", "2g", 0, 0, 0.1978], ["Au", "2g", 0, 0, 0.399]], "relaxed_in": "r²SCAN", "starting_structure": "a calculated one from the Alexandria database"}, "ground_state": {"method": "r²SCAN", "program": "dft", "energy_above_hull_meV_per_atom": 0, "magnetic_order": "ferromagnetic"}, "notes_on_the_results": {"notes": ["The parameters are for atoms at rest. Velocities are for the γ ray of 77.3 keV. The splitting has the sign of eQVzz, for the ground level's tabulated quadrupole moment Q of +547 mb (Stone, IAEA, INDC(NDS)-0833, 2021). A site's number counts its element's sites in the structure's order.", "At Au1 the isomer shift comes out as +1.05 mm/s.", "At Au1, a coarser mesh of k-points changes the quadrupole splitting by 0.03 mm/s.", "So its gradient, in 10²¹ V/m², isn't given as a value: Vzz = +0.44 along c and η = 0.", "At Au1 the calculation gives a contact hyperfine field of −7.8 T, counted as positive along the crystal's net spin moment.", "At Au2 the isomer shift comes out as +0.96 mm/s.", "At Au2 the calculation gives a quadrupole splitting of −0.01 mm/s, from Vzz = −0.080 along c and η = 0 (a coarser mesh of k-points changes it by 0.03 mm/s), with Vzz in 10²¹ V/m². The mesh changes the quadrupole splitting by more than its size, so it isn't given as a value.", "At Au2 the calculation gives a contact hyperfine field of −3.9 T, counted as positive along the crystal's net spin moment.", "By Löwdin's projections in the DFT code, Au1's d orbitals hold 9.72 electrons, and dxy + dx²−y² − (dxz + dyz)/2 − dz² is 0.00, with z along the axis of Vzz; Au2's d orbitals hold 9.72 electrons, and dxy + dx²−y² − (dxz + dyz)/2 − dz² is 0.00, with z along the axis of Vzz. These counts move charge from anions to cations, so they compare only between sites with like neighbours, and to about 0.03 electron. A positive imbalance makes Vzz more positive, but uneven p orbitals, which aren't counted, often outweigh it.", "The isomer shift is against a source in Pt, from the density at the nucleus by a straight line that is fitted to the measured shifts of 12 sites. It misses those by nearly a fifth of their range, so the shift isn't given as a value."]}, "run_times": {"this_property": ["r²SCAN single point with electric field gradients (20 atoms, 676 k-points, spin-polarised): 69 s on 16 vCPUs (AMD EPYC).", "r²SCAN single point with electric field gradients on a coarser k-mesh as a check (20 atoms, 324 k-points, spin-polarised): 56 s on 16 vCPUs (Intel Xeon).", "r²SCAN single point (20 atoms, 676 k-points, spin-polarised): 4.4 min on 16 vCPUs (Intel Xeon).", "Together these used 1.7 vCPU-hours."]}}